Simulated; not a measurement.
{"formula": "KCaNb2O6F", "space_group": "Imma", "property": "electric field gradients and quadrupole couplings", "method": {"name": "r²SCAN", "program": "dft", "known_error": "In our tests on 74 crystals, 83 quadrupole couplings of various elements lay typically 10% from the measured ones, and within 25% four times in five, though small ones can be far off."}, "notes": ["The gradients are for atoms at rest. Vzz is the tensor's principal value of largest size. A coupling is the size of eQVzz/h, for the isotope's tabulated quadrupole moment Q (Stone, IAEA, INDC(NDS)-0833, 2021). A site's number counts its element's sites in the structure's order.", "The remaining notes are on the crystal's structure and ground state.", "In a wide-gap oxide of Ti, V, Nb, Ta, Mo or W, the gap in r²SCAN is typically 0 to 15% below the measured edge of absorption, by our tests."], "caution": "Some of these results are doubtful; see the notes after them.", "values": {"sites": {"K": {"Vzz_1e21_V_per_m2": -1.64, "asymmetry": 0.14, "isotope": "39K", "quadrupole_coupling_size_MHz": 2.39, "highest_NQR_line_MHz": 1.2}, "Ca": {"Vzz_1e21_V_per_m2": -6.48, "asymmetry": 0.19, "isotope": "43Ca", "quadrupole_coupling_size_MHz": 6.4, "highest_NQR_line_MHz": 1.37}, "Nb1": {"Vzz_1e21_V_per_m2": -3.57, "asymmetry": 0.92, "Vzz_axis": "along b", "isotope": "93Nb", "quadrupole_coupling_size_MHz": 27.6, "highest_NQR_line_MHz": 4.27}, "Nb2": {"Vzz_1e21_V_per_m2": -3.63, "asymmetry": 0.57, "Vzz_axis": "at 46° to its shortest bond (to O)", "isotope": "93Nb", "quadrupole_coupling_size_MHz": 28.1, "highest_NQR_line_MHz": 4.55}, "O1": {"Vzz_1e21_V_per_m2": 1.02, "asymmetry": 0.17, "isotope": "17O", "quadrupole_coupling_size_MHz": 0.631, "highest_NQR_line_MHz": 0.188}, "O2": {"Vzz_1e21_V_per_m2": -0.155, "asymmetry": 0.94, "isotope": "17O", "quadrupole_coupling_size_MHz": 0.096, "highest_NQR_line_MHz": 0.026}, "O3": {"Vzz_1e21_V_per_m2": -1.34, "asymmetry": 0.26, "isotope": "17O", "quadrupole_coupling_size_MHz": 0.827, "highest_NQR_line_MHz": 0.245}, "F": {"Vzz_1e21_V_per_m2": 1.38, "asymmetry": 0.27}}}, "structure": {"cell": {"a": 7.372, "b": 7.522, "c": 10.606}, "sites": [["K", "4c", 0.25, 0.25, 0.25], ["Ca", "4a", 0, 0, 0], ["Nb", "4b", 0, 0, 0.5], ["Nb", "4d", 0.25, 0.25, 0.75], ["O", "4e", 0, 0.25, 0.4412], ["O", "4e", 0, 0.25, 0.8173], ["O", "16j", 0.195, 0.0634, 0.6225], ["F", "4e", 0, 0.25, 0.0979]], "relaxed_in": "r²SCAN", "starting_structure": "a calculated one from the Materials Project"}, "ground_state": {"method": "r²SCAN", "program": "dft", "energy_above_hull_meV_per_atom": 13, "magnetic_order": "none"}, "notes_on_the_results": {"notes": ["By Löwdin's projections, Nb1's d orbitals hold 3.01 electrons, and dxy + dx²−y² − (dxz + dyz)/2 − dz² is −0.04, with z along the axis of Vzz; Nb2's d orbitals hold 2.99 electrons, and dxy + dx²−y² − (dxz + dyz)/2 − dz² is −0.02, with z along the axis of Vzz. These counts move charge from anions to cations, so they compare only between sites with like neighbours, and to about 0.03 electron. A positive imbalance makes Vzz more positive, but uneven p orbitals, which aren't counted, often outweigh it.", "Where the asymmetry is near 1, Vzz's sign and axis say little."]}, "run_times": {"this_property": ["r²SCAN single point with electric field gradients (22 atoms, 5×5×5 k-mesh): 26 s on 4 vCPUs (Intel Xeon).", "r²SCAN single point (22 atoms, 5×5×5 k-mesh): 31 s on 4 vCPUs (Intel Xeon).", "Together these used 3.8 vCPU-minutes."]}}